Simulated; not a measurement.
{"formula": "BiAsO4", "space_group": "I4_1/amd", "property": "spin–orbit splittings at the band edges", "method": {"name": "r²SCAN with spin–orbit coupling", "program": "dft", "known_error": "In our tests on 11 semiconductors with no atom heavier than tellurium, r²SCAN's split-off energies were typically 5% under the measured ones (in Carrier and Wei, arXiv:cond-mat/0403409), while its gaps are usually too narrow, and its spin splittings have had only one test against measurement (Sakano et al., arXiv:1205.3005)."}, "notes": ["The bands, and so the gap, were made self-consistent with spin–orbit coupling, with no atom moved.", "The crystal has an inversion, which with time reversal keeps every level twofold, so no band's spins are split.", "Coordinates of k are in the reciprocal axes of the conventional cell.", "The remaining notes are on the crystal's structure and ground state.", "With spin–orbit coupling a gap in r²SCAN is usually too narrow, so it needn't be nearer the real one than the gap without."], "values": {"r²SCAN_gap_without_the_coupling_eV": 4.05, "r²SCAN_gap_with_the_coupling_eV": 3.27, "valence_top_at": "near k = (0.41, 0.41, 0)", "conduction_bottom_at": "zone-boundary point k = (0.5, 0.5, 0.5)", "valence_spin_splitting_meV": 0, "valence_spin_splitting_coefficient_α_eV_Å": 0, "conduction_spin_splitting_meV": 0, "conduction_spin_splitting_coefficient_α_eV_Å": 0}, "structure": {"origin_choice": 2, "cell": {"a": 7.276, "c": 6.454}, "sites": [["Bi", "4a", 0, 0.75, 0.125], ["As", "4b", 0, 0.25, 0.375], ["O", "16h", 0, 0.0721, 0.2056]], "relaxed_in": "r²SCAN", "starting_structure": "a calculated one from the Alexandria database"}, "ground_state": {"method": "r²SCAN", "program": "dft", "energy_above_hull_meV_per_atom": 17, "magnetic_order": "none"}, "notes_on_the_results": {"notes": ["Without the coupling, neither edge is a threefold level that lies clear of the other bands, so no split-off energy is given.", "The remaining notes are on the crystal's structure and ground state.", "The crystal lies 17 meV per atom above another structure of this formula, a measured one (COD 9011234) in space group P2_1/c.", "Without spin–orbit coupling, a wide gap in r²SCAN of an oxide of Bi is typically within about 10% of the measured edge of absorption."]}, "run_times": {"this_property": ["r²SCAN+SOC single point with band energies (12 atoms, 4×4×4 k-mesh, with a search for the band edges over many further k-points): 9 s on 16 vCPUs (AMD EPYC)."]}}